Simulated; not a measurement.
{"formula": "Ca5Sn3F", "space_group": "I4/mcm", "property": "band gap", "method": {"name": "HSE06, without phonons or spin–orbit coupling", "program": "dft", "known_error": "In our tests HSE06 left no gap in two magnets that are measured to have one of about 1 eV or more."}, "notes": ["The calculation keeps the crystal's symmetry, so it could miss a gap that needs orbitals or charges to order, or atoms to pair."], "caution": "The crystal's structure or ground state is in some doubt; see the notes after the results.", "values": {"band_gap_eV": 0.0, "sizes_of_the_largest_moments_within_atomic_spheres_μB": {"Sn": 0.12}}, "structure": {"cell": {"a": 8.153, "c": 15.006}, "sites": [["Ca", "4c", 0, 0, 0], ["Ca", "16l", 0.1597, 0.6597, 0.1523], ["Sn", "4a", 0, 0, 0.25], ["Sn", "8h", 0.3734, 0.8734, 0], ["F", "4b", 0, 0.5, 0.25]], "relaxed_in": "r²SCAN", "starting_structure": "a guess, made by putting other elements into another crystal's structure, and relaxing or resizing it with learned potentials"}, "ground_state": {"method": "r²SCAN", "program": "dft", "energy_above_hull_meV_per_atom": 0, "band_gap_eV": 0.0, "band_gap_with_spin_orbit_eV": 0.0, "magnetic_order": "ferromagnetic", "kind_of_order_is_decided_in_this_method": false}, "notes_on_the_results": {"notes": ["It isn't counted as a half-metal in HSE06: the majority spin has a gap of 1.04 eV, but the Fermi level lies at or beyond its lower edge.", "The remaining notes are on the crystal's structure and ground state.", "The magnetic order is undecided, since the lowest states are too close to rank with confidence. DFT often gives a metal weak moments that the real one lacks, so this one's may not be real."]}, "run_times": {"this_property": ["HSE06 single point with band energies (18 atoms, 32 k-points, bands at 8 k-points, spin-polarised): 95 s on 16 vCPUs (AMD EPYC)."]}}